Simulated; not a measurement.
{"formula": "ScV2Al20", "space_group": "Fd-3m", "property": "orbital make-up of the electronic states", "method": {"name": "r²SCAN, with Löwdin's projections of the states", "program": "our DFT code", "known_error": "In our tests on 61 crystals, our DFT code and VASP agreed within 0.05 eV on a centre and 1 point on a share nine times in ten, but another choice of orbitals often changes a share by 10 to 60% of itself, and typically moves a centre by 0.1 eV, or by 0.3 for an early metal's d and 0.7 for a metal's p."}, "notes": ["Our DFT code projects the states on free atoms' orbitals, made orthogonal by Löwdin's method, and our own script averages over energy, so counts and shares are approximate.", "A shell's centre is the mean energy of the middle 80% of its filled states, over all its element's atoms, and its marks are the means around their 10% and 90% points. Its count includes its share of the bonds, so a formally empty shell has one too.", "Energies are from the Fermi level, and states are counted down to −17 eV. A shell may have gaps between its marks, so its centre is a mean and needn't be a level. Weight in a distant band can pull a mark far out, and the centre too.", "Densities of states are of both spins, and are converged to about 5%, except beside narrow peaks and in dips. Those at the Fermi level are averaged over about 0.1 eV, so beside a steep edge they take in its tail.", "The rest of the states lies in shells that aren't named, such as most elements' outer s, or in no orbital, as between the atoms. Most metals' empty p shells aren't projected on, so their neighbours' counts and shares take in part of that weight.", "The d shell of Sc is wide enough to take in part of the neighbours' states, so its weight in the filled states and at the Fermi level can be too high."], "structure": {"origin_choice": 2, "cell": {"a": 14.323}, "sites": [["Sc", "8a", 0.125, 0.125, 0.125], ["V", "16d", 0.5, 0.5, 0.5], ["Al", "16c", 0, 0, 0], ["Al", "48f", 0.4862, 0.125, 0.125], ["Al", "96g", 0.0594, 0.0594, 0.3244]], "relaxed_in": "r²SCAN", "starting_structure": "a measured one from the Crystallography Open Database"}, "values": {"filled_shells": {"Sc 3d": {"electrons_per_atom": 2.0, "centre_eV": -2.48, "lower_mark_eV": -5.4, "upper_mark_eV": -0.3}, "V 3d": {"electrons_per_atom": 4.4, "centre_eV": -2.13, "lower_mark_eV": -4.5, "upper_mark_eV": -0.6}, "Al 3p": {"electrons_per_atom": 2.1, "centre_eV": -4.4, "lower_mark_eV": -8.8, "upper_mark_eV": -1.1}}, "states_at_the_fermi_level_per_eV_per_atom": 0.33, "mean_states_per_eV_per_atom_in_ranges_from_the_fermi_level": {"−1.5 to 0 eV": 0.33, "−0.3 to 0 eV": 0.36, "0 to 0.3 eV": 0.38, "0 to 1.5 eV": 0.54}, "shares_at_the_fermi_level_percent": {"Al 3p": 43, "V 3d": 19, "Sc 3d": 9, "the rest": 28}, "states_at_the_fermi_level_per_eV_per_atom_of_its_element": {"Sc 3d": 0.7, "V 3d": 0.72, "Al 3p": 0.16}}, "ground_state": {"method": "r²SCAN", "program": "our DFT code", "energy_above_hull_meV_per_atom": 17, "magnetic_order": "none"}, "notes_on_the_results": {"notes": ["Within 1.5 eV of the Fermi level the density of states, per eV and atom and averaged over about 0.1 eV, is highest (0.69) at +0.65 eV. Within 1.5 eV of the Fermi level it is lowest (0.22) at −0.60 eV."]}, "run_times": {"this_property": ["Our DFT code, r²SCAN single point with density of states (46 atoms, 5×5×5 k-mesh, 8×8×8 k-mesh for the density of states): 35 s on 16 vCPUs (AMD EPYC)."]}}